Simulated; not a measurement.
{"formula": "Cd4TeSe2S", "space_group": "I-42m", "property": "point defect", "of": {"defect": "Cd vacancy"}, "method": {"name": "DD-RSH-CAM supercell at one k-point, with the atoms held where r²SCAN+rVV10 left them after a search in PBEsol, and corrected for its size", "program": "VASP 6.6.1, with our DFT code for the band gap and the permittivities, and pydefect 0.10.1 for the correction"}, "notes": ["Charges from +4 to −2 were calculated, in a supercell of 48 atoms whose images lie 11.5 Å apart. There, at one mean-value k-point, away from Γ, VASP relaxed 36 defect structures with PBEsol, and then, with r²SCAN+rVV10, the best at each charge that the defect held. A relaxation stops, often at its first step in the second functional, once it is predicted to gain under 4 meV more in the first or 8 meV in the second, and that gain is counted. One that runs out of steps may have up to 50 meV left. The size correction (after Kumagai and Oba) uses a static permittivity of 10.0.", "The remaining notes are on the crystal's structure and ground state.", "Without spin–orbit coupling, a narrow gap in r²SCAN+rVV10 of a compound of Sb, Te, Hg or Tl can be too wide as well as too narrow.", "With spin–orbit coupling a gap in r²SCAN+rVV10 is usually too narrow, so it needn't be nearer the real one than the gap without."], "caution": "Some of these results are doubtful; see the notes after them.", "structure": {"cell": {"a": 6.148, "c": 12.239}, "sites": [["Cd", "8i", 0.2318, 0.2318, 0.6266], ["Te", "2a", 0, 0, 0], ["Se", "4d", 0, 0.5, 0.25], ["S", "2b", 0, 0, 0.5]], "relaxed_in": "r²SCAN+rVV10", "starting_structure": "a calculated one from the Alexandria database"}, "values": {"host_band_gap_eV": 2.01, "stable_charges": [3, 2, 0, -2], "further_charges_may_be_stable": true, "transition_levels": [{"charges": "+3/+2", "above_valence_band_eV": 0.05, "below_conduction_band_eV": 1.96}, {"charges": "+2/0", "above_valence_band_eV": 0.76, "below_conduction_band_eV": 1.25}, {"charges": "0/-2", "above_valence_band_eV": 1.13, "below_conduction_band_eV": 0.87}]}, "ground_state": {"method": "r²SCAN+rVV10", "program": "our DFT code", "energy_above_hull_meV_per_atom": 11, "magnetic_order": "none"}, "notes_on_the_results": {"notes": ["VASP then ran DD-RSH-CAM on eight of the defect's structures and on the perfect cell, with the atoms held. Those are the states that were stable in r²SCAN or might become so, and the hybrid hasn't tested any other charge. The valence-band top is the perfect cell's highest level, moved by r²SCAN's step from its k-point to the true top, and the gap of 2.0 eV is DD-RSH-CAM's by our DFT code. These values leave out spin–orbit coupling, which narrows the ground state's gap by 0.12 eV. DD-RSH-CAM's share of exact exchange falls from 100% at short range to 15% at long range, which is the inverse of the crystal's electronic permittivity, and is half way between at 0.4 Å.", "As the Fermi level rises through the gap, the defect's charge goes from +3 to +2, then 0, then −2. (+3/+2) lies 0.05 eV above the valence-band top and 1.96 eV below the conduction-band bottom. (+2/0) lies 0.76 eV above the valence-band top and 1.25 eV below the conduction-band bottom. It takes more than one electron at once (negative U), and there the charge +1 lies 0.58 eV higher. (0/−2) lies 1.13 eV above the valence-band top and 0.87 eV below the conduction-band bottom. It takes more than one electron at once, but there the charge −1 lies 0.08 eV higher, so near that a negative U isn't shown.", "Counting from the valence-band top, the study from r²SCAN+rVV10's energies, in HSE06's gap of 1.6 eV, has (+2/0) at 0.33 eV; (0/−1) unsettled at 0.53 eV; (−1/−2) at 0.91 eV. That puts (+2/0) 1.23 eV and (−1/−2) 0.64 eV below HSE06's conduction-band bottom. That study's energy at a charge of −1 isn't plain r²SCAN's, whose self-interaction tends to spread a carrier. The trapped hole's energy is taken from its orbital, as calculated in the same structure without that carrier.", "At a charge of −2, its nearest S (at first 2.54 Å away) moves about 0.15 Å inwards, its 2 nearest Se (at first 2.65 Å away) move about 0.2 Å inwards, and its nearest Te (at first 2.80 Å away) moves about 0.4 Å inwards. At a charge of 0, its nearest S (at first 2.54 Å away) moves about 0.2 Å inwards, its 2 nearest Se (at first 2.65 Å away) move by 0.2 to 0.6 Å inwards, and its nearest Te (at first 2.80 Å away) moves about 0.7 Å inwards, and one Se and one Te have formed a bond of 2.61 Å. At a charge of +2, one Te atom nearby moves 3.3 Å, into the empty site, and then has 1 S at 2.64 Å and 2 Se at 2.75 Å. At a charge of +3, with one unpaired electron and 76% of the atoms' spin on one Te and two Se, one Te atom nearby moves 2.9 Å, into the empty site, and then has 1 S at 2.53 Å and 2 Se at 2.69 Å.", "At a charge of +4, DD-RSH-CAM leaves a force of 0.8 eV/Å, net of any in the perfect cell, on an atom of a localised state that misses being stable by 0.16 eV, so that state might gain up to some tenths of an eV by relaxing. With self-interaction taken out, the study in r²SCAN traps a hole 0.91 eV from the valence-band top, at a charge of −1. Methods can differ by half an eV or more on such a carrier, even on one structure.", "At a charge of 0 or above, the vacancy's holes can bond the anions around it in many ways. So further starting structures brought those anions together, or moved one towards the empty site. The most promising new structures, if any, were also relaxed in r²SCAN+rVV10, and count where it finds them clearly lower. A still lower one isn't ruled out. That near the valence-band top, and at so high a charge, (+3/+2) may not lie in the gap at all, given the error of the correction for the cell's size.", "At a charge of +2 and +3 it has in effect become Te on Cd's site beside a vacancy of Te. No barrier to that change was calculated, so a plain vacancy may persist, with other levels. Only the nearest neighbours are listed, so longer bonds may be left out."], "on_the_method": {"known_error": "This sort of defect wasn't checked systematically, but donors' levels deeper than 0.1 eV were 0.4 eV from measured ones on average, and anion vacancies' 0.2 eV."}}, "run_times": {"this_property": ["Our DFT code, r²SCAN DFPT permittivity and Born charges with their ground state (8 atoms, 5×5×5 k-mesh, 7×7×7 k-mesh for the density and further k-points of its own for the field's response): 80 s on 16 vCPUs (AMD EPYC).", "Our DFT code, RPA@r²SCAN dielectric matrix at one q-point with its ground state (8 atoms, 4 k-points, 965 empty bands, 150 eV screening cutoff): 26 s on 16 vCPUs (AMD EPYC).", "Our DFT code, DD-RSH-CAM single point (8 atoms, 75 k-points): 50 s on 16 vCPUs (AMD EPYC).", "Our DFT code, r²SCAN single point, 2 runs (8 atoms): 5 s (36 k-points) and 15 s (200 k-points) on 4 vCPUs (AMD EPYC).", "Our DFT code, r²SCAN single point with band energies, 2 runs (8 atoms, 36 k-points): 4 s (bands at 3 k-points) and 19 s (bands at 49 k-points) on 4 vCPUs.", "Our DFT code, HSE06 single point (8 atoms, 75 k-points): 49 s on 16 vCPUs (AMD EPYC).", "Our DFT code, r²SCAN single point with band energies (8 atoms, 75 k-points, bands at 4 k-points): 10 s on 4 vCPUs (AMD EPYC).", "Our DFT code, r²SCAN DFPT Γ-point phonons, permittivity and Born charges with their ground state (8 atoms, 5×5×5 k-mesh, 7×7×7 k-mesh for the density and further k-points of its own for the field's response): 66 s on 16 vCPUs (AMD EPYC).", "pydefect, finite-size charge corrections, 48 runs: 2 to 4 s each on 4 vCPUs, summing to 1.7 min.", "Its runs, timed or not, include those on the perfect crystal, and the semilocal search for the defect's structures."]}}